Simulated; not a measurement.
{"formula": "SrLaBi2S6", "space_group": "P2_1/c", "property": "surface energy and band edges", "of": {"face": "(0 1 0)", "terminations": ["S, with Bi (out of BiS) at 0.87 Å and S at 1.89 Å beneath it as cut", "S, with S (out of BiS) at 0.46 Å, BiS at 0.84 Å and S at 1.89 Å beneath it as cut"]}, "method": {"name": "r²SCAN+rVV10 on a slab", "program": "dft"}, "notes": ["The cut isn't flat, but goes round some atoms.", "The slab's two sides differ, so its energy and stress are their means, and any pair of numbers is in the order of the terminations.", "The slab is bare and stoichiometric. A learned potential (PET-OMat) chose its cut.", "The values leave out spin–orbit coupling.", "The remaining notes are on the crystal's structure and ground state.", "Without spin–orbit coupling, the gap in r²SCAN+rVV10 of a compound of Pb, Bi or Po can be far wider than the real one, as it is in PbTe and Bi₂Te₃.", "With spin–orbit coupling a gap in r²SCAN+rVV10 is usually too narrow, so it needn't be nearer the real one than the gap without."], "caution": "Some of these results are doubtful; see the notes after them.", "values": {"mean_surface_energy_J_per_m2": null, "ionisation_energy_eV": null, "electron_affinity_eV": null}, "structure": {"cell": {"a": 4.177, "b": 14.772, "c": 16.105, "beta": 92.93}, "sites": [["Sr", "4e", 0.2079, 0.2216, 0.328], ["La", "4e", 0.1857, 0.1254, 0.5914], ["Bi", "4e", 0.2531, 0.6284, 0.4704], ["Bi", "4e", 0.2805, 0.5158, 0.7009], ["S", "4e", 0.1561, 0.5428, 0.2008], ["S", "4e", 0.1864, 0.085, 0.9102], ["S", "4e", 0.2342, 0.1749, 0.1331], ["S", "4e", 0.2866, 0.7093, 0.0288], ["S", "4e", 0.2997, 0.6717, 0.7779], ["S", "4e", 0.3431, 0.0118, 0.4473]], "relaxed_in": "r²SCAN+rVV10", "starting_structure": "a guess, made by putting other elements into another crystal's structure, and relaxing or resizing it with learned potentials", "slab": {"atoms": 80, "thickness_A": 29.5, "surface_cell": {"a": 4.18, "b": 16.1, "gamma": 87.1}}}, "ground_state": {"method": "r²SCAN+rVV10", "program": "dft", "energy_above_hull_meV_per_atom": 0, "magnetic_order": "none"}, "notes_on_the_results": {"notes": ["As cut, the slab seems to have an electric field inside, from a polar cut or from charge that passes between its sides, and it wasn't relaxed. Another termination of this face needn't have one. Such a field tilts a slab's levels, and makes its energy depend on its thickness. So its figures are unreliable, and none is given as a value.", "The cut breaks 4.5 La–S (2.92 to 3.04 Å), 3.0 Bi–S (3.02 Å) and 3.0 Sr–S (3.07 Å) bonds per nm², besides 4.5 Sr–S (3.67 to 3.79 Å) and 3.0 Bi–S (3.31 Å) contacts, for the two new faces together.", "The remaining notes are on the crystal's structure and ground state.", "The ground state's band edges weren't searched for again with spin–orbit coupling, so its gap with that may be too wide."], "on_the_method": {"known_error": "None applies, since it gives no value."}}, "run_times": {"this_property": ["The learned potential PET-OMat, first guess at the structure, which DFT may not use (40 atoms): 15 s on 4 vCPUs (AMD EPYC).", "The learned potential PET-OMat, screening and relaxations of candidate slabs, 3 runs (at most 128 atoms): from 2.1 min (1 face) to 11 min (11 faces) on 16 vCPUs (AMD EPYC), summing to 15 min.", "r²SCAN+rVV10 single point, 21 runs: from 15 s (40 atoms, 42 k-points) to 9.8 min (80 atoms, 52 k-points, cell with vacuum) on 16 vCPUs, summing to 55 min.", "r²SCAN+rVV10 single point (160 atoms, 28 k-points, cell with vacuum): 16 min on 32 vCPUs (Intel Xeon).", "r²SCAN+rVV10 relaxation in a fixed cell, 8 runs (cell with vacuum): from 60 s (40 atoms, 12 k-points, 7 steps) to 4.3 min (80 atoms, 27 k-points, 7 steps) on 16 vCPUs, summing to 19 min.", "HSE06 single point with band energies (40 atoms, 6 k-points, bands at 4 k-points): 64 s on 32 vCPUs (Intel Xeon).", "r²SCAN+rVV10 single point with band energies, 2 runs: 15 s (40 atoms, 24 k-points, bands at 1 k-point) and 93 s (80 atoms, 14 k-points, bands at 16 k-points, cell with vacuum) on 16 vCPUs.", "HSE06 single point, 3 runs (40 atoms, cell with vacuum): from 96 s (10 k-points) to 6.7 min (4 k-points) on 16 vCPUs, summing to 14 min.", "Together these used 37 vCPU-hours.", "These runs were for 6 cuts of its faces together."]}}